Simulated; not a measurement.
{"material": "amorphous Hf₅₃Zr₃₄Ti₁₃ oxide", "family": "amorphous high-κ oxides", "design": {"base": "Hf", "second": "Ti", "second_percent": 13, "third": "Zr", "third_percent": 34, "fourth": null, "fourth_percent": 0, "nitrogen": 0}, "nominal_atomic_percent": {"Hf": 17.67, "O": 66.67, "Ti": 4.33, "Zr": 11.33}, "method": "One cell of this glass, which learned potentials quenched from the melt and DFT then relaxed. One cell's values scatter about the glass's. Springs kept the hot anions from pairing. So fast a quench leaves more disorder than a real glass has, and the composition may really crystallise or unmix. VASP then calculated the cells in r²SCAN+rVV10 at one k-point, without spin. A cell counts as relaxed if no force is over 0.15 eV/Å. A learned potential proposes how the ions follow a strain or a field, and directions in which it slides are pinned. That can leave one cell's modulus a fifth too high. The moduli are Voigt's averages, an upper bound. Neighbours are counted within 1.32 times the cation's usual distance to its three nearest anions, and their means are over the cations. The mean bond length averages each kind of bond's median. The formation energy is from the elements' crystals and molecules, whose runs had their own cutoff and k-meshes, with no correction. The electrons' responses are plain r²SCAN's. The spectrum is of independent electrons on a finer mesh, with the empty bands raised by HSE06's shift. Tauc's line is fitted where α is 30,000 to 200,000 per cm, and no gap is given where it ends well below the cells' lowest transitions. The index is at 633 nm, from ε∞ in a finite field, with that spectrum's dispersion.", "check_against_measurements": {"summary": "Against measurements on dense films and bulk glasses of oxides and oxynitrides, this method's mean error, and its root-mean-square error in a change, were: density 1% low and 5% (45 cases); Young's modulus 18% low and 21% (29 cases); index 1% high and 3% (34 cases); dielectric constant κ 3% low and 37% (76 cases); Tauc gap 13% low and 23% (31 cases, and 1 with no value). Over amorphous materials of all sorts, they were 1% high and 2% for 50 bond lengths, and 1% high and 13% for 53 coordination numbers. No formation energy or thermal conductivity was compared.", "properties": {"density": {"bar": "met", "least_change_taken_as_resolved": "12%"}, "Young's modulus": {"bar": "missed, with an error in a change of 21% (23% among films), against a bar of 11% and 64% for predicting no change", "least_change_taken_as_resolved": "26%"}, "refractive index": {"bar": "missed, with an error in a change of 4.1% among films, against a bar of 3.5% and 19% for predicting no change", "least_change_taken_as_resolved": "7%"}, "dielectric constant κ": {"bar": "missed, with an error in a change of 37% (45% among films), against a bar of 15% and 90% for predicting no change", "least_change_taken_as_resolved": "57%"}, "Tauc gap": {"bar": "missed, with an error in a change of 23%, against a bar of 9% and 39% for predicting no change", "least_change_taken_as_resolved": "26%"}, "mean bond length": {"bar": "missed, with an error in a change of 2.7% among films, against a bar of 2% and 22% for predicting no change", "least_change_taken_as_resolved": "4%"}, "mean coordination number": {"bar": "missed, with an error in a change of 13% (15% among films), against a bar of 10% and 69% for predicting no change", "least_change_taken_as_resolved": "17%"}}}, "known_limit": "In the comparison with measurements, five of nine films with much La or Zr had a calculated κ of 1.6 to 1.8 times the measured one, though two of LaLuO₃ had a third too little. So a rise in κ that comes from adding either may not be real.", "atoms_in_the_cell": {"Hf": 18, "O": 68, "Ti": 4, "Zr": 12}, "density_g_per_cm3": 7.28, "youngs_modulus_gpa": 126.316, "mean_coordination": 6.235, "mean_bond_length_angstrom": 2.096, "formation_energy_ev_per_atom": -3.646, "static_dielectric_constant": 20.285, "refractive_index": 2.139, "tauc_gap_ev": 4.384, "bulk_modulus_gpa": 125.143, "shear_modulus_gpa": 47.424, "electronic_dielectric_constant": 4.421, "hse06_gap_between_levels_at_gamma_ev": 4.301, "failures": [], "structure_from_the_learned_potential": {"cubic_cell_side_angstrom": 10.855, "positions_angstrom": {"Hf": [[1.475, 2.1, 5.261], [7.046, 1.339, 7.295], [4.461, 8.333, 0.848], [7.712, 6.53, 0.208], [4.51, 0.405, 4.52], [6.588, 3.991, 4.971], [8.089, 3.644, 9.411], [9.038, 1.305, 0.535], [8.965, 9.433, 6.228], [2.472, 5.886, 9.453], [3.56, 0.906, 7.655], [10.286, 8.459, 1.389], [7.41, 10.161, 2.491], [8.418, 6.163, 6.407], [4.497, 8.073, 4.431], [9.144, 1.362, 4.45], [5.052, 0.441, 10.64], [0.03, 4.447, 0.283]], "O": [[7.313, 10.044, 7.351], [9.324, 10.321, 1.451], [10.409, 5.52, 5.903], [4.061, 7.277, 8.842], [4.281, 6.819, 6.284], [1.421, 6.417, 4.104], [9.003, 5.094, 10.702], [9.108, 7.876, 10.436], [0.654, 9.115, 10.629], [1.56, 8.049, 7.904], [3.851, 7.249, 2.617], [0.398, 5.955, 9.287], [9.848, 6.599, 3.312], [6.698, 3.137, 8.029], [7.495, 2.285, 5.383], [10.007, 9.85, 8.092], [6.909, 0.437, 0.776], [1.553, 0.4, 8.357], [5.737, 9.245, 10.197], [2.048, 4.359, 10.616], [3.912, 4.765, 8.328], [8.264, 1.53, 2.613], [7.41, 2.848, 0.376], [1.728, 4.077, 5.011], [3.431, 9.796, 3.568], [8.922, 4.802, 7.843], [5.94, 0.829, 3.207], [8.435, 10.269, 4.325], [10.374, 2.951, 4.394], [8.22, 8.187, 2.104], [5.649, 6.689, 0.626], [9.122, 0.741, 6.484], [1.772, 5.641, 7.229], [4.646, 4.293, 4.904], [0.308, 0.617, 4.342], [10.366, 3.314, 9.343], [0.273, 2.532, 6.951], [3.506, 10.07, 0.374], [4.186, 9.656, 7.649], [5.668, 0.541, 8.72], [2.905, 2.654, 6.84], [8.118, 7.785, 5.196], [3.45, 1.263, 9.659], [3.012, 1.938, 3.701], [8.457, 1.536, 9.074], [6.706, 7.638, 8.024], [5.715, 9.088, 2.213], [2.616, 0.346, 5.743], [5.476, 9.574, 5.107], [8.261, 5.105, 4.608], [6.015, 6.672, 3.941], [0.95, 8.838, 2.589], [9.723, 7.545, 7.227], [10.849, 8.976, 5.385], [0.271, 6.486, 1.086], [1.1, 4.327, 2.271], [2.565, 8.356, 5.49], [10.07, 2.856, 1.113], [1.783, 1.488, 1.043], [4.726, 2.066, 1.133], [6.789, 5.327, 9.651], [6.218, 3.703, 2.941], [2.832, 7.055, 0.265], [7.523, 5.704, 2.025], [10.63, 0.734, 10.26], [5.177, 1.221, 6.299], [3.616, 4.758, 1.997], [6.573, 5.338, 6.532]], "Ti": [[3.314, 8.096, 7.332], [5.972, 9.285, 8.362], [8.096, 6.858, 3.457], [6.497, 2.202, 1.887]], "Zr": [[1.753, 0.163, 10.44], [10.793, 4.833, 3.945], [3.29, 4.539, 6.278], [1.508, 9.835, 4.223], [0.785, 7.221, 5.955], [10.591, 8.169, 9.072], [0.042, 4.434, 7.735], [5.414, 5.612, 2.358], [10.399, 1.039, 8.254], [2.876, 2.812, 1.912], [2.067, 6.247, 2.061], [5.576, 5.914, 8.191]]}}, "structure_relaxed_by_dft": {"cubic_cell_side_angstrom": 10.842, "positions_angstrom": {"Hf": [[1.478, 2.099, 5.244], [7.051, 1.343, 7.295], [4.44, 8.329, 0.857], [7.693, 6.533, 0.214], [4.506, 0.405, 4.516], [6.578, 3.983, 4.964], [8.069, 3.651, 9.404], [9.023, 1.289, 0.526], [8.964, 9.418, 6.215], [2.474, 5.878, 9.443], [3.558, 0.917, 7.64], [10.273, 8.445, 1.393], [7.398, 10.145, 2.494], [8.398, 6.156, 6.405], [4.508, 8.063, 4.429], [9.134, 1.354, 4.446], [5.05, 0.448, 10.626], [0.017, 4.444, 0.285]], "O": [[7.311, 10.036, 7.337], [9.315, 10.305, 1.465], [10.391, 5.52, 5.9], [4.047, 7.26, 8.83], [4.273, 6.789, 6.281], [1.42, 6.417, 4.109], [8.985, 5.095, 10.687], [9.095, 7.871, 10.426], [0.651, 9.102, 10.629], [1.555, 8.062, 7.892], [3.85, 7.237, 2.62], [0.4, 5.956, 9.283], [9.839, 6.583, 3.297], [6.667, 3.141, 8.025], [7.495, 2.287, 5.386], [10.002, 9.838, 8.075], [6.902, 0.424, 0.772], [1.561, 0.408, 8.337], [5.716, 9.232, 10.187], [2.041, 4.349, 10.61], [3.897, 4.755, 8.324], [8.247, 1.523, 2.608], [7.396, 2.836, 0.372], [1.716, 4.083, 5.002], [3.442, 9.776, 3.56], [8.907, 4.785, 7.827], [5.936, 0.818, 3.199], [8.423, 10.252, 4.318], [10.363, 2.938, 4.397], [8.206, 8.163, 2.089], [5.638, 6.695, 0.623], [9.123, 0.734, 6.468], [1.764, 5.65, 7.227], [4.631, 4.273, 4.881], [0.309, 0.609, 4.337], [10.349, 3.318, 9.334], [0.273, 2.53, 6.938], [3.504, 10.067, 0.379], [4.186, 9.652, 7.649], [5.68, 0.542, 8.709], [2.902, 2.658, 6.82], [8.12, 7.771, 5.182], [3.454, 1.271, 9.645], [3.007, 1.937, 3.691], [8.446, 1.543, 9.05], [6.701, 7.624, 8.002], [5.704, 9.062, 2.241], [2.617, 0.34, 5.73], [5.469, 9.564, 5.129], [8.249, 5.094, 4.603], [6.012, 6.65, 3.951], [0.967, 8.8, 2.588], [9.703, 7.537, 7.224], [10.836, 8.961, 5.373], [0.267, 6.484, 1.078], [1.093, 4.329, 2.263], [2.58, 8.342, 5.482], [10.037, 2.853, 1.116], [1.774, 1.484, 1.04], [4.722, 2.064, 1.133], [6.776, 5.33, 9.642], [6.224, 3.704, 2.939], [2.828, 7.052, 0.266], [7.507, 5.689, 2.019], [10.616, 0.728, 10.241], [5.175, 1.228, 6.287], [3.611, 4.762, 1.983], [6.561, 5.318, 6.52]], "Ti": [[3.307, 8.092, 7.324], [5.976, 9.28, 8.351], [8.088, 6.841, 3.45], [6.496, 2.205, 1.897]], "Zr": [[1.751, 0.163, 10.424], [10.78, 4.817, 3.942], [3.28, 4.554, 6.254], [1.516, 9.82, 4.222], [0.787, 7.208, 5.95], [10.578, 8.157, 9.068], [0.043, 4.42, 7.722], [5.402, 5.61, 2.355], [10.388, 1.04, 8.237], [2.875, 2.819, 1.892], [2.056, 6.254, 2.063], [5.566, 5.889, 8.173]]}}, "run_times": ["melt and quench on the learned potential PET-MAD-S 1.6 (with VASP's single points, to correct its pressure), 6 runs (99 to 102 atoms): 3,839 to 7,076 s each on 4 vCPUs (AMD EPYC, Intel Xeon).", "r²SCAN+rVV10 relaxation in VASP, 6 runs (99 to 102 atoms): 350 to 1,188 s each on 16 vCPUs (AMD EPYC, Intel Xeon).", "r²SCAN response to a field in VASP, 4 runs (99 to 102 atoms): 940 to 2,162 s each on 16 vCPUs (AMD EPYC, Intel Xeon).", "r²SCAN+rVV10 force constants in VASP, 4 runs (99 to 102 atoms): 641 to 1,168 s each on 16 vCPUs (AMD EPYC, Intel Xeon).", "r²SCAN+rVV10 elastic constants in VASP, 6 runs (99 to 102 atoms): 1,153 to 1,868 s each on 16 vCPUs (AMD EPYC, Intel Xeon).", "HSE06 levels in VASP, 4 runs (99 to 102 atoms): 186 to 313 s each on 16 vCPUs (AMD EPYC, Intel Xeon).", "r²SCAN optical spectrum in VASP, 4 runs (99 to 102 atoms): 614 to 1,248 s each on 16 vCPUs (AMD EPYC)."]}